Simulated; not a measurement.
{"formula": "Y3IrO6", "space_group": "R-3", "property": "surface energy and band edges", "of": {"face": "(2 1 -3 4)", "termination": "YO2, with YIrO2 at 0.24 Å beneath it as cut"}, "method": {"name": "r²SCAN on a slab, with HSE06 for the band edges that are marked so", "program": "dft", "known_error": "In our tests on ten faces, ionisation energies were on average 0.4 eV off in HSE06 and 0.8 in r²SCAN, and up to 1.1 and 1.7 too low (MgO), and seven faces' affinities 0.3 and 0.4 eV off on average, and up to 0.9 and 1.2; the surface energy is untested."}, "notes": ["The band edges are the crystal's own, and leave out the face's states in the gap.", "The cut breaks 16.0 Y–O (2.21 to 2.99 Å) and 2.9 Ir–O (2.07 to 2.11 Å) bonds per nm², for the two new faces together.", "The slab is bare and stoichiometric. A learned potential (PET-OMat) chose its cut and starting positions, from which r²SCAN relaxed it, with its middle held. A reconstruction may have been missed.", "The remaining notes are on the crystal's structure and ground state.", "In our tests on compounds of Rh, Ir, Pd, Pt or Au with oxygen or a halogen, the gap in r²SCAN was typically 30 to 50% narrower than HSE06's, which may itself be too wide.", "With spin–orbit coupling a gap in r²SCAN is usually too narrow, so it needn't be nearer the real one than the gap without."], "structure": {"cell": {"a": 9.669, "c": 9.996}, "sites": [["Y", "18f", 0.0464, 0.267, 0.1865], ["Ir", "3a", 0, 0, 0], ["Ir", "3b", 0, 0, 0.5], ["O", "18f", 0.0305, 0.197, 0.8939], ["O", "18f", 0.0366, 0.2094, 0.4017]], "relaxed_in": "r²SCAN", "starting_structure": "a calculated one from the Alexandria database", "slab": {"atoms": 180, "thickness_A": 17.7, "surface_cell": {"a": 6.5, "b": 21.2, "gamma": 86.3}}}, "values": {"surface_energy_J_per_m2": 1.42, "ionisation_energy_eV": 3.59, "electron_affinity_eV": 1.13, "ionisation_energy_hse06_eV": 4.38, "electron_affinity_hse06_eV": 0.53, "gap_at_face_eV": 0.15, "filled_surface_states_above_valence_top_eV": 0.24, "empty_surface_states_below_conduction_bottom_eV": 2.07, "tensile_surface_stress_averaged_over_directions_N_per_m": 0.5, "outer_atoms_move_out_from_slab_middle_A": {"O": {"least": -0.25, "greatest": -0.15}, "Y": -0.34}}, "ground_state": {"method": "r²SCAN", "program": "dft", "energy_above_hull_meV_per_atom": 78, "magnetic_order": "none"}, "notes_on_the_results": {"notes": ["The values leave out spin–orbit coupling, which takes the crystal's gap from 2.46 to 2.25 eV, and can move both band edges."]}, "run_times": {"this_property": ["The learned potential PET-OMat, first guess at the structure, which DFT may not use (20 atoms): 10 s on 4 vCPUs (AMD EPYC).", "The learned potential PET-OMat, screening and relaxations of candidate slabs, 5 runs: from 8 s (at most 128 atoms) to 7.6 min (at most 128 atoms, 13 faces) on 16 vCPUs, summing to 15 min.", "r²SCAN single point, 7 runs: from 6 s (20 atoms, 4×4×4 k-mesh) to 4.5 min (120 atoms, 9 k-points, cell with vacuum) on 4 vCPUs, summing to 17 min.", "r²SCAN single point, 13 runs: from 6 s (40 atoms, 32 k-points) to 17 min (200 atoms, 24 k-points, cell with vacuum) on 16 vCPUs, summing to 64 min.", "r²SCAN single point, 3 runs: from 4 s (20 atoms, 720 k-points) to 9 s (60 atoms, 81 k-points, cell with vacuum) on one H100 GPU, summing to 20 s.", "r²SCAN relaxation in a fixed cell, 9 runs (cell with vacuum): from 39 s (80 atoms, 6 k-points, 9 steps) to 11 min (180 atoms, 12 k-points, 7 steps) on 16 vCPUs, summing to 41 min.", "r²SCAN single point with band energies, 3 runs (cell with vacuum): from 6.2 min (200 atoms, 24 k-points, bands at 14 k-points) to 9.9 min (120 atoms, 45 k-points, bands at 17 k-points) on 16 vCPUs, summing to 24 min.", "r²SCAN single point with band energies (20 atoms, 54 k-points, bands at 1 k-point): 11 s on 4 vCPUs (Intel Xeon Platinum 8488C).", "HSE06 single point with band energies (20 atoms, 54 k-points, bands at 1 k-point): 17 s on 16 vCPUs (AMD EPYC).", "HSE06 single point, 2 runs (cell with vacuum): 8.2 min (80 atoms, 8 k-points) and 18 min (120 atoms, 4 k-points) on 16 vCPUs.", "Together these used 47 vCPU-hours and 20 s of an H100.", "These runs were for 6 cuts of its faces together."]}}